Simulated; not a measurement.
{"formula": "AuTe2Se", "space_group": "C2/m", "property": "plasma frequency and Fermi velocity", "method": {"name": "r²SCAN+rVV10", "program": "The DFT code and BoltzTraP2 26.3.1", "known_error": "In our tests on 28 metals, its plasma frequencies missed the measured ones by 13% in the median and were mostly too high, most of all in the magnets Fe and FeSn, at 1.7 and 2.6 times the measured."}, "notes": ["BoltzTraP2 interpolated the bands from 4730 irreducible k-points. The sums over the Fermi surface are at 300 K, without spin–orbit coupling. The plasma frequency is Drude's, unscreened. All electrons are taken to have one mean free path λ, which isn't calculated. Correlations that make electrons heavier are left out."], "structure": {"cell": {"a": 7.258, "b": 4.068, "c": 7.113, "beta": 106.12}, "sites": [["Au", "2a", 0, 0, 0], ["Te", "4i", 0.2886, 0, 0.7795], ["Se", "2d", 0, 0.5, 0.5]], "relaxed_in": "r²SCAN+rVV10", "starting_structure": "a calculated one from the Alexandria database"}, "values": {"plasma_frequency_eV": 7.11, "rms_fermi_velocity_1e5_m_per_s": 10.0, "resistivity_times_mean_free_path_1e-16_ohm_m2": 10.4, "lowest_plasma_frequency_eV": 5.45, "highest_plasma_frequency_eV": 9.3, "resistivity_times_mean_free_path_along_best_axis_1e-16_ohm_m2": 6.7, "resistivity_times_mean_free_path_along_worst_axis_1e-16_ohm_m2": 15.2}, "ground_state": {"method": "r²SCAN+rVV10", "program": "dft", "energy_above_hull_meV_per_atom": 96, "magnetic_order": "none"}, "notes_on_the_results": {"notes": ["The plasma frequency is 9.30 eV at 5° from [10−1], 5.96 along b and 5.45 at 4° from [101], with a root mean square of 7.11. On their own k-mesh, these sums have 0.49 states per eV and atom at the Fermi level.", "The resistivity times λ is 6.70 × 10⁻¹⁶ Ω m² at 5° from [10−1], 13.6 along b and 15.2 at 4° from [101], with a harmonic mean of 10.4."]}, "run_times": {"this_property": ["r²SCAN+rVV10 single point with band energies (4 atoms, 500 k-points, bands at 209 k-points): 23 s on 4 vCPUs (Intel Xeon).", "r²SCAN+rVV10 single point with band energies, 7 runs (4 atoms, 500 k-points): from 9 s (bands at 554 k-points) to 32 s (bands at 2,365 k-points) on 16 vCPUs (Intel Xeon), summing to 1.9 min.", "BoltzTraP2, band interpolation and Boltzmann transport, 3 runs (4 atoms, 4 bands): from 10 s (209 irreducible k-points) to 21 s (1,593 irreducible k-points) on 4 vCPUs (Intel Xeon), summing to 42 s.", "BoltzTraP2, band interpolation and Boltzmann transport (4 atoms, 4 bands, 4,730 irreducible k-points): 70 s on 32 vCPUs (AMD EPYC).", "Together these used 73 vCPU-minutes."]}}